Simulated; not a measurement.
{"formula": "BaMg4Zn4", "space_group": "P4_2/nmc", "property": "electric field gradients and quadrupole couplings", "method": {"name": "r²SCAN", "program": "dft", "known_error": "In our tests on 74 crystals, 83 quadrupole couplings of various elements lay typically 10% from the measured ones, and within 25% four times in five, though small ones can be far off."}, "notes": ["The gradients are for atoms at rest. Vzz is the tensor's principal value of largest size. A coupling is the size of eQVzz/h, for the isotope's tabulated quadrupole moment Q (Stone, IAEA, INDC(NDS)-0833, 2021)."], "caution": "Some of these results are doubtful; see the notes after them.", "values": {"sites": {"Ba": {"Vzz_1e21_V_per_m2": -1.58, "asymmetry": 0.0, "isotope": "137Ba", "quadrupole_coupling_size_MHz": 9.01, "highest_NQR_line_MHz": 4.51}, "Mg": {"Vzz_1e21_V_per_m2": -0.46, "asymmetry": 0.75, "isotope": "25Mg", "quadrupole_coupling_size_MHz": 2.21, "highest_NQR_line_MHz": 0.608}, "Zn": {"Vzz_1e21_V_per_m2": -4.46, "asymmetry": 0.02, "Vzz_axis": "at 27° to its shortest bond (to Zn)", "isotope": "67Zn", "quadrupole_coupling_size_MHz": 13.2, "highest_NQR_line_MHz": 3.95}}}, "structure": {"origin_choice": 2, "cell": {"a": 6.661, "c": 9.291}, "sites": [["Ba", "2a", 0.75, 0.25, 0.75], ["Mg", "8g", 0.25, -0.0007, 0.6305], ["Zn", "8g", 0.25, 0.0679, 0.9239]], "relaxed_in": "r²SCAN", "starting_structure": "a calculated one from the Alexandria database"}, "ground_state": {"method": "r²SCAN", "program": "dft", "energy_above_hull_meV_per_atom": 53, "magnetic_order": "none"}, "notes_on_the_results": {"notes": ["Among the atoms of Zn, Vzz lies along 4 different directions.", "At Ba and Mg, a coarser mesh of k-points may change the gradient by up to a quarter, or by 0.04 × 10²¹ V/m² where it is small."]}, "run_times": {"this_property": ["r²SCAN single point with electric field gradients, 2 runs (18 atoms): 6 s (216 k-points) and 52 s (490 k-points) on 16 vCPUs."]}}